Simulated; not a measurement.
{"step": "TiCpCl3* → TiCl3* + (Cp)*", "covered_by": "Cl*, 12 in the cell, or 8.6 a nm²", "abbreviations": {"Cp": "cyclopentadienyl, C5H5"}, "face": "Al₃Ti(110)", "about": "Part of a network of reactions for the thermal atomic layer deposition of Al3Ti on itself. The slab was cut from the crystal at rev-vdW-DF2's lattice (a = 3.833, c = 8.610 Å), and is 8.1 Å thick, with its lowest 57% of atoms held and Al outermost. In rev-vdW-DF2 it had the lowest surface energy of 23 endings of 9 low-index faces that aren't polar, each in its smallest cell, at chemical potentials midway between those of the film's equilibria with its two neighbouring solids. In rev-vdW-DF2's tests of this slab with Cl, CO and an adatom, a finer k-mesh than the energies' moved an energy of adsorption by up to 0.03 eV (1.9%), a wider cell (where the site was the same) by 0.007 eV (0.5%), and more held layers by 0.07 eV (4.5%), where the percentages are of those energies' mean size.", "method": "Plane-wave PAW DFT in our DFT code. rev-vdW-DF2 made the structures and vibrations, from starts that learned potentials proposed, and r²SCAN+rVV10, optB88-vdW and RPBE are single points on those structures. optB88-vdW is close kin to rev-vdW-DF2, so their agreement shows little. RPBE has no dispersion, so it binds large fragments too weakly, to the slab and to each other. A star marks what is adsorbed. Energies are electronic, with no zero-point energy unless they say so. PET-MAD ran with D3 dispersion. The slab is Al66Ti18, with its lowest 48 atoms held, in a cell of 1.40 nm² by 30 Å, with a dipole correction. Its k-mesh is 2×2 shifted for structures and 3×3 shifted for energies, which are extrapolated from a Gaussian smearing of 0.2 eV. Each energy had a search for lower electronic states. rev-vdW-DF2's also tested for a magnet, and the other methods have spin only where it found one. In a bond or a structure the slab's atoms are marked (s) and the layer's (l), and z is from the slab's highest atom under the layer alone. Atoms count as bonded within 1.22 times the sum of their covalent radii plus 0.1 Å, and hollows of different stacking aren't told apart. Wavenumbers are with the slab held still, so by the reduced mass the stretch of a bond to one of its atoms is too low, by up to about half where that atom is much the lighter. The layer is held still too, so the stretch of a heavy atom's bond to one of its light atoms can be several times too low. The layer's copies are spectators, and whatever the equation names is added to them. Every structure has that same count, which stay whole on the slab but are arranged anew, and its energy is taken against the layer alone, as its own search arranged it, which needn't be the lowest way. What is added can squeeze the spectators into the rest of a small cell, which can cost more than on a wide face at this coverage. Only a metal atom that is added, bare or in a complex, may bond to spectators, and not if one of its ligands is their like. Any other bond to one counts as another species, and so as another step. Whether such a layer would form, or last at a process's temperature, isn't tested here. Each reactant and product is at its lowest found, in a cell of its own with the whole layer. But TiCpCl3* was sought by landing the free molecule, so a lower form may lie behind a barrier. A path may pass through such a form, and the values still count from the given one.", "the_layer_alone_in_rev-vdW-DF2": {"copies_by_their_bonds": {"Cl to 2 Al": 8, "Cl to 2 Al and 1 Ti": 3, "Cl to 1 Al": 1}, "it_rebuilds_the_face": "It moves atoms of the slab by up to about 1.6 Å."}, "search": "The learned potential PET-MAD began 64 scans, and refined the lowest.", "known_errors": ["Against 15 barriers of small molecules on Ru, Rh, Ir and NiAl, derived from measurements (three are those of functionals that match molecular beams, one of them RPBE), the mean absolute error was 0.41 eV (46% of the mean size) in rev-vdW-DF2, 0.50 (55%) in r²SCAN+rVV10, 0.35 (39%) in optB88-vdW and 0.16 (18%) in RPBE. On average rev-vdW-DF2 put the 7 from the gas 0.56 eV (77%) too low, the 5 splittings on the surface 0.29 eV (31%) too low and the 3 recombinations 0.28 eV (22%) too high. In rev-vdW-DF2, 29 differences between them of over 0.2 eV (0.87 on average) were 58% off, and 86% had the right sign. So rev-vdW-DF2 missed our pass mark (0.2 eV and 25%, with differences under 50% off and 85% right in sign). RPBE met it. Trends between faces are barely tested. No measured case had a halogen, a precursor or a large ligand, or was on Mo or a silicide.", "In all 26 whole reactions that were checked against tabulated enthalpies (of metal halides, carbonyls and RuO₄), all four methods put the way from the gaseous precursor to the film too far uphill, by a mean 1.6 to 1.9 eV a molecule (47% to 57% of the mean size). Their spread doesn't show this error, and how it's shared among the steps is unknown.", "That check is of clean faces. Among spectators only two values were checked, water's binding among O on Ru and CO's barrier to burning among O on Rh (with 0.44 of a layer, against the measured 0.5), and the mean absolute error was 0.18 eV (20% of the mean size) in rev-vdW-DF2, 0.33 (37%) in r²SCAN+rVV10, 0.18 (21%) in optB88-vdW and 0.27 (30%) in RPBE. These are too few for a pass.", "A lower arrangement may exist. A fragment that is no step's reactant has seldom had such a start.", "Of 161 random states and tops on covered faces, a search twice as long from another seed found one lower by over 0.1 eV for 29 (18%), by 1.12 eV at most, and only a higher one for 25. It found one for 1 of the 2 that had none.", "In 14 random cases with no spin in the narrower cells, VASP's r²SCAN+rVV10 gave the saddles' heights over their two ends within 0.008 eV of this program's on average (1.0% of their mean size), and 0.04 eV at worst."], "outcome": "Its barrier is unknown, which doesn't show that the step is slow. The search with the potential found no path from these reactants to these products. That may mean that the layer leaves it no room or reacts with it, or only that the search failed.", "notes": ["TiCpCl3* is bound differently on the clean face (Cl to 1 Al (×2)), so the two faces' values are of unlike states."], "doubts": ["Some of these results are doubtful; see the notes after them."], "notes_on_the_results": {"doubts": ["TiCpCl3*, with the layer, moves an atom of the slab by about 1.7 Å, so it doesn't simply lie on the face as that was cut.", "In rev-vdW-DF2 2 of 6 starts of TiCpCl3* didn't stay as they were. The lowest of those moved an atom of the surface by 2.2 Å, 0.06 eV above the given state.", "TiCpCl3* on the clean face has a moment in r²SCAN+rVV10 that differs from rev-vdW-DF2's by over 2 μB, so that energy may include the slab's own magnetism."]}, "run_times": ["a search for a fragment's layers with the learned potential PET-MAD (108 atoms): 3,457 s on 16 vCPUs (AMD EPYC).", "anneals by molecular dynamics, and relaxations with a learned potential, and not DFT (96 atoms): 129 s on one shared H100.", "relaxations with a learned potential, and not DFT (96 atoms): 2 s on one shared H100.", "rev-vdW-DF2 relaxation of a slab in our DFT code, 4 runs (96 atoms): 87 to 170 s each on 16 vCPUs (AMD EPYC).", "rev-vdW-DF2 single point on a slab in our DFT code, with a search for lower electronic states (96 atoms): 275 s on 16 vCPUs (AMD EPYC).", "a search for a fragment's poses with the learned potential PET-MAD (98 atoms): 446 s on 16 vCPUs (AMD EPYC).", "a search for a step's saddles with the learned potential PET-MAD, 2 runs (98 to 110 atoms): 726 to 4,908 s each on 16 vCPUs (AMD EPYC, Intel Xeon).", "a search for a fragment's poses among spectators with the learned potential PET-MAD (110 atoms): 1,387 s on 16 vCPUs (Intel Xeon)."]}